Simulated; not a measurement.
{"material": "amorphous SiO₂/largely crystalline HfO₂ with an oxide layer of 50% Sn and 50% W, at 10.9×10¹⁴ cations/cm²", "family": "thinner and thicker dipole layers between amorphous silica and largely crystalline hafnia", "design": {"dopant": "W", "codopant": "Sn", "share": 50, "cations": 12}, "added_cations_1e14_per_cm2": {"Sn": 5.44, "W": 5.44}, "method": "Learned potentials made this structure. NEP89 quenched the two films, and PET-MAD relaxed them, and then, with every mass set to 25 u, melted the middle of the stack at 5000 K, held it at 3200 K for 4.5 ps, cooled it to 1400 K in 9 ps and then to 100 K, and relaxed it. r²SCAN at 500 eV (PAW, Γ point, dipole correction) then relaxed it for up to 12 steps, towards 0.12 eV/Å. Atoms tagged 0 stayed where the potentials put them, and those tagged 2 moved as one body. The undoped stacks' and crystalline oxides' values were calculated beforehand in the DFT code, with the same PAW files. A threshold shift is the vacuum step of a blank, which is the same stack with a layer of HfO₂, less this stack's. The blank's layer has as many cations as this one. What HSE06 adds to the blank is taken from a blank with eight. No cell was tested for whether bonds still join the silica to the hafnia.", "check_against_measurements": "At this dose the method failed its check. With La, Al and Y, mean shifts from the blank were 0.37 V off, where predicting no shift gives 0.29, though the three came out in the measured order. From the stack with no layer, which wasn't the check's zero, they were 0.20 V off. The measured values were interpolated or scaled from other doses, and the other elements and quantities are unchecked at this one. No measured shift was compared for Sn. No measured shift was compared for W.", "limits": "There is no silicon channel, gate metal or fixed charge, and the layer was put at the interface by hand. The potentials have no explicit long-range electrostatics. PET-MAD's energies favour large dipoles more than r²SCAN's do, so it probably exaggerates differences between layers. The slab's free faces can set its gap. The melt's height is fixed by an assumed volume for each oxide, which the added thickness mostly repeats.", "note": "This is one small glass. Its step scatters from glass to glass by 0.6 to 1.2 V, depending on the layer, so only the mean of many is a prediction. A state's shares are as the DFT code divides it among the atoms, and another division would give other shares.", "zero_of_the_shifts": "The blank only adds HfO₂ to HfO₂, which should shift nothing, yet its vacuum step lies 0.41 ± 0.05 V from that of the stack with no layer, for an unknown cause. So the zero of these shifts is unsure by about that much, and those from the blank were mostly more negative than the measured ones.", "threshold_shift_of_all_cells_V": {"mean": -0.424, "standard_error": 0.084, "cells": 115, "mean_from_the_stack_with_no_layer": -0.031}, "r2SCAN": {"vacuum_step_hafnia_less_silica_eV": -0.908, "slab_gap_eV": 2.873, "highest_filled_state_shares": {"Si": 0.0, "O": 0.94, "Hf": 0.05, "Sn": 0.0, "W": 0.01}, "lowest_empty_state_shares": {"Si": 0.03, "O": 0.46, "Hf": 0.01, "Sn": 0.22, "W": 0.29}, "threshold_shift_V": -0.546, "largest_force_left_eV_per_angstrom": 0.092, "dopants": {"Sn": {"effective_coordination_number": 4.66, "oxygen_bond_angstrom": 2.003, "share_of_its_oxygens_on_Si": 0.3, "share_of_its_oxygens_on_Hf": 0.37}, "W": {"effective_coordination_number": 4.64, "oxygen_bond_angstrom": 1.847, "share_of_its_oxygens_on_Si": 0.0, "share_of_its_oxygens_on_Hf": 0.55}}, "Si_O_Si_bridges": 43, "oxygens_on_one_Si": 10, "O_O_bonds": 0}, "structure_from_the_learned_potentials": {"cell_angstrom": [10.5, 10.5, 32.0], "elements": "Si O Si O O O O O O Si O O Si O O O Si O O O Si O O O Si O O O O O Si O Si Si Si Si Si Si O O O O O Si Si O O O Si O O Si O Si Si O O Si O Si O O O O Si O O O O O Si O O O O Hf O O O O Hf O O Hf O Hf Hf O O O O O Hf O Hf O Hf O Hf Hf Hf O Hf O Hf O Hf O Hf O O Hf O O Hf O Hf O O O O O O Hf Hf Hf Hf O O O O Hf O O O O O O O O O Hf O O Sn O O O O O W O W O W O O O W Sn O W O W O O O O O O O O O Sn Sn O Sn O O O O O O O Sn O", "tags": "110101100111101110000000111110101111000111001001001010011001101110010001122221121222121211112112111212122211222112112211121112211222222211112212111111111111111111111111111111111111111111", "positions_angstrom": [[10.163, 5.484, 11.485], [8.511, 0.42, 12.288], [9.562, 9.841, 6.592], [0.226, 7.026, 11.938], [8.583, 8.67, 5.984], [8.573, 5.489, 11.462], [0.985, 1.685, 12.162], [3.155, 3.699, 8.147], [9.185, 4.072, 5.887], [3.75, 5.358, 11.441], [2.408, 0.175, 10.22], [10.318, 0.39, 10.27], [7.994, 8.416, 9.641], [2.905, 9.26, 7.879], [4.295, 8.748, 10.276], [6.083, 3.37, 10.272], [2.85, 9.247, 9.542], [1.441, 1.63, 7.582], [7.373, 2.01, 6.066], [2.531, 6.176, 7.597], [7.741, 3.559, 6.518], [5.068, 5.57, 7.876], [2.299, 7.861, 5.656], [6.284, 1.317, 8.338], [1.183, 1.212, 10.617], [1.368, 2.639, 9.851], [9.552, 8.062, 9.75], [4.234, 3.879, 11.905], [7.815, 9.95, 10.019], [8.574, 0.166, 7.608], [7.916, 1.61, 13.242], [7.752, 3.458, 8.174], [5.35, 7.85, 11.16], [7.016, 2.521, 9.263], [5.858, 3.516, 11.915], [8.762, 0.554, 10.701], [7.122, 0.737, 7.081], [2.515, 6.272, 5.979], [0.587, 4.054, 7.602], [4.428, 5.036, 18.298], [6.574, 2.188, 12.508], [3.108, 5.398, 9.961], [2.121, 0.061, 5.678], [1.067, 1.28, 6.014], [9.298, 7.724, 15.027], [4.037, 5.784, 5.502], [10.129, 0.573, 5.679], [1.722, 8.151, 9.943], [3.575, 5.255, 8.431], [0.416, 9.106, 7.103], [5.064, 6.257, 11.069], [7.108, 8.424, 6.682], [0.259, 5.745, 9.952], [5.492, 5.781, 6.316], [1.964, 9.177, 6.553], [6.962, 7.672, 10.662], [0.396, 7.65, 14.655], [1.657, 3.068, 8.319], [7.347, 8.009, 8.242], [0.254, 2.861, 13.037], [9.162, 2.668, 13.279], [6.373, 9.893, 6.523], [2.827, 6.197, 12.446], [1.05, 2.948, 14.421], [0.399, 7.345, 10.307], [0.985, 2.749, 5.304], [1.237, 5.369, 5.431], [8.241, 1.969, 10.159], [6.233, 7.219, 6.05], [6.572, 4.59, 5.99], [0.334, 4.105, 6.002], [3.321, 8.267, 14.736], [7.826, 4.22, 22.373], [2.33, 8.171, 24.875], [0.567, 3.238, 26.69], [4.078, 7.058, 25.162], [5.824, 5.651, 24.676], [0.655, 1.522, 22.92], [6.446, 8.338, 16.59], [7.583, 0.431, 26.627], [5.862, 0.179, 22.622], [4.074, 3.242, 26.688], [0.573, 0.429, 26.633], [4.072, 1.807, 25.164], [6.094, 1.646, 16.952], [0.578, 7.055, 25.168], [9.377, 5.48, 22.649], [7.57, 3.241, 26.686], [5.855, 3.932, 20.918], [0.546, 0.876, 19.384], [9.229, 9.33, 21.027], [2.488, 1.293, 21.047], [9.321, 4.39, 26.263], [7.274, 7.785, 19.356], [5.931, 5.206, 22.538], [2.317, 0.394, 24.678], [9.278, 0.203, 22.559], [5.909, 1.363, 21.028], [0.387, 8.092, 21.363], [2.32, 4.39, 26.263], [7.596, 8.031, 21.284], [5.822, 2.922, 24.868], [2.351, 0.08, 22.605], [4.071, 5.682, 26.63], [0.568, 1.804, 25.161], [4.085, 8.49, 26.69], [5.738, 3.361, 18.133], [4.018, 7.542, 19.779], [5.824, 4.392, 26.257], [7.578, 8.49, 26.688], [5.829, 8.174, 24.867], [7.389, 10.258, 16.139], [0.612, 6.744, 23.036], [9.322, 5.65, 24.683], [2.18, 5.318, 22.263], [7.547, 9.518, 22.81], [9.332, 9.643, 26.259], [9.332, 8.172, 24.875], [9.285, 6.792, 21.17], [4.515, 1.901, 14.146], [0.551, 9.533, 22.78], [0.583, 8.487, 26.696], [5.758, 6.802, 21.416], [4.09, 2.728, 21.154], [0.768, 2.45, 20.991], [7.574, 1.806, 25.157], [5.831, 9.64, 26.258], [10.236, 3.527, 19.499], [4.13, 9.491, 22.914], [5.826, 0.398, 24.676], [7.57, 5.683, 26.635], [7.578, 7.057, 25.163], [4.075, 0.431, 26.632], [2.32, 2.918, 24.878], [9.327, 0.397, 24.672], [2.315, 5.646, 24.68], [8.44, 6.805, 14.011], [4.124, 1.557, 23.014], [3.733, 6.931, 22.858], [4.61, 6.584, 16.301], [0.572, 5.679, 26.64], [2.33, 9.64, 26.264], [7.527, 1.553, 23.058], [9.321, 2.925, 24.87], [2.041, 6.832, 14.1], [4.047, 4.392, 22.608], [10.137, 1.218, 16.903], [7.661, 2.992, 19.086], [9.152, 7.104, 16.512], [5.712, 9.213, 21.09], [4.495, 8.355, 16.152], [2.503, 8.94, 21.193], [3.211, 5.022, 16.967], [2.068, 3.695, 17.415], [4.273, 8.114, 21.498], [0.518, 8.604, 19.314], [0.383, 4.192, 22.299], [4.407, 2.501, 19.192], [4.478, 1.603, 15.808], [0.942, 2.503, 16.286], [9.871, 3.854, 16.766], [9.052, 4.168, 18.324], [3.529, 8.768, 17.551], [10.398, 10.27, 18.121], [7.548, 1.115, 14.712], [4.504, 3.471, 16.366], [5.142, 10.195, 15.707], [8.584, 9.952, 17.802], [0.405, 4.31, 12.288], [7.204, 4.938, 17.594], [5.758, 7.976, 12.738], [2.747, 1.382, 16.26], [8.674, 9.222, 15.062], [7.462, 2.623, 21.155], [7.215, 6.447, 12.58], [2.648, 5.301, 15.186], [2.238, 7.721, 18.964], [1.708, 6.544, 20.683], [2.121, 6.35, 17.578], [9.262, 5.849, 18.747], [7.594, 6.711, 23.067], [1.053, 9.544, 17.067], [2.35, 3.805, 20.852], [6.428, 4.696, 12.861], [7.616, 6.926, 17.691], [9.247, 1.718, 21.171]]}, "structure_after_r2SCAN": {"cell_angstrom": [10.5, 10.5, 32.0], "elements": "Si O Si O O O O O O Si O O Si O O O Si O O O Si O O O Si O O O O O Si O Si Si Si Si Si Si O O O O O Si Si O O O Si O O Si O Si Si O O Si O Si O O O O Si O O O O O Si O O O O Hf O O O O Hf O O Hf O Hf Hf O O O O O Hf O Hf O Hf O Hf Hf Hf O Hf O Hf O Hf O Hf O O Hf O O Hf O Hf O O O O O O Hf Hf Hf Hf O O O O Hf O O O O O O O O O Hf O O Sn O O O O O W O W O W O O O W Sn O W O W O O O O O O O O O Sn Sn O Sn O O O O O O O Sn O", "tags": "110101100111101110000000111110101111000111001001001010011001101110010001122221121222121211112112111212122211222112112211121112211222222211112212111111111111111111111111111111111111111111", "positions_angstrom": [[10.17, 5.46, 11.492], [8.474, 0.395, 12.28], [9.562, 9.841, 6.592], [0.213, 7.011, 11.937], [8.583, 8.67, 5.984], [8.58, 5.464, 11.432], [0.968, 1.679, 12.156], [3.155, 3.699, 8.147], [9.185, 4.072, 5.887], [3.743, 5.358, 11.433], [2.4, 0.165, 10.222], [10.31, 0.386, 10.266], [8.009, 8.388, 9.64], [2.905, 9.26, 7.879], [4.299, 8.746, 10.275], [6.075, 3.366, 10.266], [2.852, 9.24, 9.546], [1.441, 1.63, 7.582], [7.373, 2.01, 6.066], [2.531, 6.176, 7.597], [7.741, 3.559, 6.518], [5.068, 5.57, 7.876], [2.299, 7.861, 5.656], [6.284, 1.317, 8.338], [1.176, 1.206, 10.614], [1.361, 2.633, 9.848], [9.562, 8.017, 9.734], [4.224, 3.88, 11.904], [7.835, 9.923, 10.006], [8.574, 0.166, 7.608], [7.876, 1.578, 13.243], [7.752, 3.458, 8.174], [5.348, 7.837, 11.161], [7.013, 2.519, 9.261], [5.844, 3.513, 11.908], [8.754, 0.54, 10.699], [7.122, 0.737, 7.081], [2.515, 6.272, 5.979], [0.587, 4.054, 7.602], [4.325, 4.93, 18.293], [6.541, 2.182, 12.515], [3.097, 5.395, 9.955], [2.121, 0.061, 5.678], [1.067, 1.28, 6.014], [9.265, 7.679, 15.024], [4.037, 5.784, 5.502], [10.129, 0.573, 5.679], [1.728, 8.138, 9.944], [3.575, 5.255, 8.431], [0.416, 9.106, 7.103], [5.056, 6.249, 11.034], [7.108, 8.424, 6.682], [0.294, 5.712, 9.97], [5.492, 5.781, 6.316], [1.964, 9.177, 6.553], [6.971, 7.655, 10.663], [0.364, 7.616, 14.653], [1.657, 3.068, 8.319], [7.347, 8.009, 8.242], [0.22, 2.829, 13.051], [9.125, 2.635, 13.265], [6.373, 9.893, 6.523], [2.829, 6.213, 12.435], [0.986, 2.859, 14.452], [0.412, 7.316, 10.307], [0.985, 2.749, 5.304], [1.237, 5.369, 5.431], [8.23, 1.955, 10.156], [6.233, 7.219, 6.05], [6.572, 4.59, 5.99], [0.334, 4.105, 6.002], [3.282, 8.201, 14.742], [7.724, 4.056, 22.373], [2.21, 7.987, 24.882], [0.447, 3.054, 26.697], [3.959, 6.874, 25.168], [5.705, 5.467, 24.683], [0.537, 1.354, 22.918], [6.389, 8.232, 16.572], [7.464, 0.247, 26.634], [5.741, 0.016, 22.622], [3.955, 3.058, 26.695], [0.454, 0.245, 26.639], [3.953, 1.623, 25.17], [6.022, 1.565, 16.945], [0.459, 6.871, 25.175], [9.267, 5.324, 22.661], [7.451, 3.057, 26.693], [5.754, 3.78, 20.935], [0.451, 0.751, 19.377], [9.121, 9.184, 21.01], [2.371, 1.146, 21.054], [9.202, 4.206, 26.27], [7.17, 7.63, 19.357], [5.827, 5.045, 22.552], [2.198, 0.21, 24.685], [9.165, 0.043, 22.558], [5.804, 1.203, 21.029], [0.265, 7.936, 21.356], [2.201, 4.206, 26.27], [7.485, 7.874, 21.289], [5.703, 2.738, 24.875], [2.229, -0.079, 22.604], [3.952, 5.498, 26.636], [0.449, 1.62, 25.168], [3.966, 8.306, 26.697], [5.642, 3.265, 18.141], [3.912, 7.347, 19.802], [5.704, 4.208, 26.264], [7.459, 8.306, 26.694], [5.71, 7.99, 24.873], [7.315, 10.183, 16.131], [0.498, 6.581, 23.029], [9.202, 5.466, 24.689], [2.062, 5.157, 22.257], [7.435, 9.354, 22.804], [9.212, 9.459, 26.266], [9.213, 7.988, 24.881], [9.166, 6.637, 21.176], [4.44, 1.769, 14.15], [0.432, 9.369, 22.776], [0.464, 8.303, 26.702], [5.648, 6.655, 21.453], [3.972, 2.576, 21.154], [0.653, 2.309, 20.991], [7.455, 1.622, 25.164], [5.712, 9.456, 26.265], [10.14, 3.402, 19.488], [4.007, 9.313, 22.929], [5.707, 0.214, 24.683], [7.45, 5.499, 26.642], [7.459, 6.873, 25.169], [3.956, 0.247, 26.638], [2.2, 2.734, 24.885], [9.208, 0.213, 24.678], [2.196, 5.462, 24.687], [8.427, 6.752, 13.997], [4.012, 1.382, 23.008], [3.592, 6.767, 22.854], [4.528, 6.467, 16.311], [0.453, 5.495, 26.647], [2.211, 9.456, 26.27], [7.407, 1.385, 23.056], [9.201, 2.741, 24.876], [2.001, 6.782, 14.097], [3.936, 4.236, 22.594], [10.022, 1.109, 16.918], [7.564, 2.897, 19.1], [9.109, 7.042, 16.502], [5.584, 9.057, 21.084], [4.434, 8.24, 16.18], [2.396, 8.8, 21.176], [3.139, 4.906, 16.937], [1.975, 3.589, 17.387], [4.158, 7.952, 21.515], [0.423, 8.457, 19.288], [0.264, 4.035, 22.291], [4.318, 2.384, 19.184], [4.395, 1.481, 15.815], [0.841, 2.375, 16.303], [9.764, 3.734, 16.751], [8.965, 4.06, 18.317], [3.438, 8.627, 17.568], [10.308, 10.127, 18.131], [7.499, 1.053, 14.701], [4.406, 3.362, 16.353], [5.072, 10.099, 15.739], [8.489, 9.831, 17.802], [0.39, 4.298, 12.337], [7.13, 4.841, 17.594], [5.76, 7.94, 12.735], [2.661, 1.266, 16.256], [8.619, 9.164, 15.055], [7.349, 2.466, 21.154], [7.231, 6.424, 12.542], [2.565, 5.225, 15.154], [2.144, 7.546, 18.987], [1.573, 6.38, 20.663], [2.024, 6.222, 17.56], [9.21, 5.746, 18.715], [7.487, 6.536, 23.072], [0.97, 9.47, 17.047], [2.235, 3.658, 20.847], [6.419, 4.697, 12.846], [7.576, 6.832, 17.676], [9.132, 1.572, 21.18]]}, "run_times": ["melt and quench of 2 cells with the learned potential PET-MAD, 64 runs (186 atoms): 2,515 to 9,291 s each on 4 vCPUs (AMD EPYC, Intel Xeon).", "r²SCAN relaxation, 127 runs (186 atoms): 167 to 864 s each on 16 vCPUs (AMD EPYC, Intel Xeon).", "HSE06 single point, 4 runs (186 atoms): 613 to 890 s each on 16 vCPUs (AMD EPYC)."]}